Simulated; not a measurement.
{"formula": "PbBiFeTiO6", "space_group": "Imm2", "property": "magnetic ground state among collinear orders", "method": {"name": "r²SCAN+U (U = 2.5 eV on Fe and 1.4 eV on Ti)", "program": "dft", "known_error": "On oxides and halides with a U in our tests, it told rightly whether a magnet has a net moment or is an antiferromagnet in 158 of 184, missed measured ordered moments by 0.3 μB on average, and gave an order to 10 of 11 that really have none. Its competing phases and elements may have used any of our builds. Put on one zero, their energies agreed within 0.13 meV per atom in nine of ten, but about one magnetic run in fifty ended in another state."}, "notes": ["The moments are spins alone, and a site's is that within a sphere whose radius is about 0.4 of its atom's shortest bond.", "A label such as O1 counts that element's sites, in the structure's order.", "The values with spin–orbit coupling rest on a further run, with no atom moved and the spins started along c. All the others leave it out.", "In our tests on oxides, the gap in r²SCAN with a U missed measured ones by 0.5 eV on average, and was about as often too wide as too narrow.", "With spin–orbit coupling a gap in r²SCAN+U is usually too narrow, so it needn't be nearer the real one than the gap without."], "caution": "Some of these results are doubtful; see the notes after them.", "values": {"magnetic_order": "antiferromagnetic", "kind_of_order_is_decided_in_this_method": true, "net_moment_μB_per_formula_unit": 0.0, "site_moments_μB": {"Fe": [3.76, -3.76], "Ti": [0.03, -0.03], "O1": [0.24, -0.24], "O3": [0.08, -0.08]}, "with_spin_orbit": {"sizes_of_spin_moments_μB": {"Fe": 3.76, "O": {"from": 0.0, "to": 0.24}}}, "without_it_on_the_same_k_points": {"sizes_of_spin_moments_μB": {"Fe": 3.76, "O": {"from": 0.0, "to": 0.24}}}, "list_of_orders": [{"order": "the ground state's order (spins opposed in none of the Fe–Fe pairs at 5.39 Å and all at 5.97 Å)", "energy_meV_per_magnetic_atom": -12.8}, {"order": "spins opposed in half of the Fe–Fe pairs at 5.39 Å and half at 5.97 Å", "energy_meV_per_magnetic_atom": -8.4}, {"order": "spins opposed in all of the Fe–Fe pairs at 5.39 Å and half at 5.97 Å", "energy_meV_per_magnetic_atom": -7.4}, {"order": "parallel spins", "energy_meV_per_magnetic_atom": 0}]}, "structure": {"cell": {"a": 5.389, "b": 5.4, "c": 9.185}, "sites": [["Pb", "2a", 0, 0, 0], ["Bi", "2a", 0, 0, 0.4675], ["Fe", "2b", 0, 0.5, 0.2565], ["Ti", "2b", 0, 0.5, 0.774], ["O", "2b", 0, 0.5, 0.0576], ["O", "2b", 0, 0.5, 0.5841], ["O", "8e", 0.2444, 0.2447, 0.327]], "relaxed_in": "r²SCAN+U (U = 2.5 eV on Fe and 1.4 eV on Ti)", "starting_structure": "a calculated one from the Materials Project"}, "ground_state": {"method": "r²SCAN+U", "program": "dft", "energy_above_hull_meV_per_atom": 19}, "notes_on_the_results": {"notes": ["By their coarse meshes of k-points, the list's energies can be several meV off.", "Spins are parallel out to 5.39 Å, and opposed in all of the Fe–Fe pairs at 5.97 Å and in none at 7.63 Å. The spins form alternating (001) layers, 4.6 Å apart.", "This is the lowest state found from six collinear starts. The list's distances and energies, per Fe, are from rougher runs with fewer k-points, on the structure relaxed from parallel spins. With the full k-points, and relaxed only where that promised a gain, this state lies 12.8 meV per Fe below parallel spins. Relaxing this order promised next to no gain, so its structure is the one to which the parallel start relaxed. The list leaves out the state without moments, which lies at +3325."]}}